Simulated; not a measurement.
{"formula": "Ni3SnS4", "space_group": "C2", "property": "Mössbauer parameters", "of": {"nucleus": "119Sn"}, "method": {"name": "r²SCAN", "program": "dft", "known_error": "In our tests its isomer shifts missed 27 measured ones by 0.12 mm/s on average, and its splittings were typically a quarter off, and too large for tin(II)."}, "notes": ["The parameters are for atoms at rest. Velocities are for the γ ray of 23.87 keV. The splitting has the sign of eQVzz, for the excited level's tabulated quadrupole moment Q of −132 mb (Stone, IAEA, INDC(NDS)-0833, 2021).", "The hyperfine field rests on the calculated magnetic order, leaves out its orbital and dipolar parts, and isn't given as a value. At Sb in Pd₂MnSb it was 15% too large (Phys. Rev. C 13, OSTI 7362589).", "The isomer shift is against CaSnO₃ or SnO₂, from the density at the nucleus by a straight line that is fitted to the measured shifts of 27 sites. How well it ranks similar crystals hasn't been tested.", "Spin–orbit coupling is left out, which can move the gradients at and beside Sn. In our tests it moved some heavy elements' by next to nothing, and Bi's in Bi₂Se₃ by over half.", "The gradients are those of the magnetic state, whose order, uneven filling of the orbitals or slight distortion can give a site a gradient or an asymmetry that the structure's symmetry forbids.", "Where the asymmetry is near 1, the signs and Vzz's axis say little."], "caution": "The crystal's structure or ground state is in some doubt; see the notes after the results.", "values": {"sites": {"Sn": {"isomer_shift_mm_per_s": 2.0, "quadrupole_splitting_mm_per_s": -0.1, "Vzz_1e21_V_per_m2": 1.06, "asymmetry": 0.94, "Vzz_axis": "along b", "contact_hyperfine_field_T": null}}}, "structure": {"cell": {"a": 11.624, "b": 5.326, "c": 5.236, "beta": 116.05}, "sites": [["Ni", "2a", 0, 0, 0], ["Ni", "4c", 0.2389, 0.0097, 0.7422], ["Sn", "2b", 0, 0.5023, 0.5], ["S", "4c", 0.135, 0.7664, 0.9124], ["S", "4c", 0.1358, 0.2397, 0.3514]], "relaxed_in": "r²SCAN", "starting_structure": "a calculated one from the Open Quantum Materials Database"}, "ground_state": {"method": "r²SCAN", "program": "dft", "energy_above_hull_meV_per_atom": 92, "magnetic_order": "antiferromagnetic", "kind_of_order_is_decided_in_this_method": false}, "notes_on_the_results": {"notes": ["At Sn the calculation gives a contact hyperfine field of zero.", "By Löwdin's projections, Sn's valence shell holds 1.34 s and 1.99 p electrons, of which the p orbital along the axis of Vzz holds 0.66 electrons, and the two across it 0.66 each on average. These counts move charge from anions to cations, so they compare only between sites with like neighbours, and to about 0.03 electron. In our tests an imbalance of under 0.2 electron followed the gradient poorly. In a few test crystals an s electron was worth about +3.6 mm/s of shift, and a p electron −0.4.", "The remaining notes are on the crystal's structure and ground state.", "The crystal's relaxation began in space group I-42m with 8 atoms in the primitive cell, and didn't keep that symmetry.", "The magnetic order is undecided, since the lowest states are too close to rank with confidence. DFT often gives a metal weak moments that the real one lacks, so this one's may not be real.", "The ground state's bands, in r²SCAN, touch or overlap only slightly, and that functional can close a real gap."]}, "run_times": {"this_property": ["r²SCAN single point with electric field gradients, 2 runs (16 atoms, spin-polarised): 93 s (375 k-points) and 3.0 min (720 k-points) on 16 vCPUs (AMD EPYC).", "r²SCAN single point (16 atoms, 300 k-points, spin-polarised): 1.7 min on 16 vCPUs (AMD EPYC).", "Together these used 99 vCPU-minutes."]}}